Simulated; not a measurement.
{"formula": "LiBaScSe3", "space_group": "Cmcm", "property": "Bader charges", "method": {"name": "r²SCAN, with Bader's analysis of the density", "program": "our DFT code", "known_error": "In our tests on over 100 crystals, our DFT code's and VASP's mean charges of an element differed by 0.01 e in the median, and by about 0.3 e at most, in perchlorates, where our DFT code's match a calculation with all the electrons."}, "notes": ["A Bader charge is not an oxidation state: in a salt it's usually smaller, and in an alloy it also counts how the atoms share the space.", "Our own script averages the atoms' charges, and gives any maximum of the density on a bond between two like atoms of a non-metal or metalloid to those atoms.", "The remaining notes are on the crystal's structure and ground state.", "The gap in r²SCAN is typically 20 to 30% too narrow, by our tests."], "structure": {"cell": {"a": 4.136, "b": 13.9, "c": 10.281}, "sites": [["Li", "4c", 0, 0.4707, 0.25], ["Ba", "4c", 0, 0.7463, 0.25], ["Sc", "4a", 0, 0, 0], ["Se", "4c", 0, 0.0649, 0.25], ["Se", "8f", 0, 0.3717, 0.0511]], "relaxed_in": "r²SCAN", "starting_structure": "a calculated one from the Open Quantum Materials Database"}, "values": {"mean_charges_e": {"Li": 0.86, "Ba": 1.47, "Sc": 1.82, "Se": -1.38}, "mean_basin_volumes_Å3": {"Li": 3.3, "Ba": 26.9, "Sc": 11.1, "Se": 35.5}}, "ground_state": {"method": "r²SCAN", "program": "our DFT code", "energy_above_hull_meV_per_atom": 7, "magnetic_order": "none"}, "run_times": {"this_property": ["Our DFT code, r²SCAN single point with Bader charges (12 atoms, 144 k-points): 27 s on 4 vCPUs (Intel Xeon)."]}}